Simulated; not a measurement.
{"material": "amorphous Ta₉₅Al₅ oxide", "nominal_atomic_percent": {"Al": 1.45, "O": 71.01, "Ta": 27.54}, "how_its_cells_were_made": "The learned potential PET-MAD-S 1.6 cooled 6 melts of about 100 atoms (starting temperature 4200 to 4500 K) at 92 to 98 K/ps, with its pressure corrected to DFT's, to 45% of their starting temperature, and then to 300 K in a few ps. VASP, in r²SCAN+rVV10 without spin, then relaxed each glass's atoms and volume at 0 K. Springs kept the hot anions from pairing. So fast a quench leaves more disorder than a real glass has, and the composition may really crystallise or unmix.", "cell": "Number 1 of 6. One cell's values scatter about the glass's.", "atoms_in_the_cell": {"Al": 1, "O": 69, "Ta": 27}, "structure": {"method": "A learned potential's quench, last relaxed in r²SCAN+rVV10 by our DFT code.", "cubic_cell_side_angstrom": 11.083, "positions_angstrom": {"Al": [[3.39, 7.23, 4.56]], "O": [[8.12, 9.96, 3.95], [5.03, 10.69, 2.57], [10.28, 0.57, 3.27], [7.08, 3.14, 0.96], [2.42, 5.8, 3.81], [4.98, 6.33, 3.98], [0.97, 2.82, 2.25], [8.93, 1.35, 9.33], [8.5, 3.64, 7.69], [4.4, 9.01, 8.5], [7.21, 1.16, 3.15], [7.8, 1.56, 6.54], [4.1, 7.6, 1.86], [0.74, 3.02, 10.84], [8.65, 10.05, 1.14], [8.54, 5.96, 8.31], [4.4, 7.39, 6.1], [9.44, 3.02, 3.9], [0.17, 5.58, 2.12], [10.72, 2.94, 8.59], [2.33, 5.18, 0.59], [4.38, 3.68, 5.24], [0.25, 0.58, 10.6], [1.54, 10.12, 6.29], [5.48, 0.46, 5.37], [4.52, 9.41, 0.15], [2.16, 9.96, 9.56], [10.67, 9.09, 4.28], [2.39, 4.64, 6.49], [0.28, 5.75, 9.64], [3.24, 1.09, 10.46], [6.08, 5.76, 1.08], [2.83, 3.34, 8.82], [6.7, 5.5, 6.01], [1.68, 1.21, 4.43], [5.05, 0.49, 8.64], [6.98, 10.4, 7.37], [5.76, 2.93, 7.44], [6.58, 3.77, 3.5], [2.98, 8.8, 3.79], [9.48, 7.89, 2.03], [2.39, 10.38, 1.25], [6.23, 6.86, 8.34], [1.26, 1.03, 8.19], [9.59, 10.89, 7.32], [6.61, 4.54, 9.73], [3.31, 1.69, 6.66], [10.44, 8.88, 10.42], [3.65, 3.83, 2.46], [6.78, 8.35, 0.42], [10.88, 5.15, 6.94], [1.66, 7.92, 0.0], [5.84, 8.84, 4.32], [0.86, 3.94, 4.36], [8.2, 8.86, 9.3], [10.93, 1.84, 6.05], [0.17, 9.74, 1.72], [4.15, 6.69, 10.14], [8.6, 6.5, 0.01], [9.24, 4.0, 10.4], [4.73, 5.12, 7.81], [2.51, 6.76, 8.38], [9.35, 2.05, 1.27], [8.65, 4.77, 2.08], [7.73, 8.12, 6.25], [10.53, 6.34, 4.55], [10.3, 8.38, 7.1], [7.87, 6.72, 3.8], [1.75, 7.26, 5.68]], "Ta": [[6.35, 10.65, 3.93], [1.83, 2.01, 9.7], [1.79, 4.57, 2.32], [0.46, 8.66, 5.8], [4.4, 7.19, 8.0], [9.61, 6.22, 2.89], [1.63, 0.92, 6.31], [0.1, 2.14, 3.8], [6.06, 0.99, 7.09], [8.51, 9.31, 7.55], [0.96, 5.4, 5.5], [10.0, 4.83, 8.61], [6.63, 7.19, 5.05], [8.01, 2.76, 2.63], [0.83, 9.84, 11.05], [7.58, 4.79, 0.22], [6.87, 4.96, 7.85], [3.82, 3.59, 7.16], [9.43, 1.76, 7.5], [4.89, 4.45, 3.69], [9.67, 9.94, 2.75], [3.95, 10.4, 9.74], [1.99, 6.38, 10.19], [5.25, 7.31, 0.44], [3.65, 9.48, 2.17], [8.68, 8.4, 0.05], [10.05, 2.18, 10.66]]}}, "density": {"method": "The volume that VASP's r²SCAN+rVV10 gave after the learned potential's quench.", "known_error": "It was 4% from the measured density (root mean square) in 45 oxide glasses and dense films.", "g_per_cm3": 7.34}, "thermal_conductivity": {"method": "Calculated by the harmonic theory of Allen and Feldman, in r²SCAN+rVV10 without spin, by our plane-wave PAW DFT code. That relaxed the cell's atoms again at its volume, to 0.003 eV/Å, and found its force constants by perturbation theory, at 500 eV and Γ. They were interpolated to 4×4×4 wavevectors, with the long-ranged forces of the Born charges. A mode's diffusivity sums its couplings to the others by the heat flux, and we gave that sum's delta function a Gaussian's standard deviation of 1.1 meV, which is four spacings of the lower half of the modes. The modes have Bose–Einstein statistics, and the structure is frozen at every temperature. Anharmonicity, the long free paths of sound waves, any electrons' heat and a film's interfaces are left out.", "known_error": "It usually reads low, and it failed its check on films. For about 55 bulk oxide glasses at room temperature, it gave a median 0.8 of the measured value, and 0.65 to 1.1 for eight in ten. About a quarter of those were measured as diffusivities, which we multiplied by our own heat capacities. For 19 oxide and nitride films the median was 0.8 too, but that range was 0.5 to 1.6, and it predicted the changes between one laboratory's films no better than assuming none. In–Zn and In–Ga–Zn oxides read 0.45 to 0.75, and no oxide of Hf or Zr could be checked. Other temperatures are nearly unchecked, and the cold values can be much lower still, as Si₃N₄'s was at 100 K.", "cautions": ["Some of these results are doubtful; see the notes after them."], "at_300_k_w_per_m_k": 0.681, "along_x_y_and_z_at_300_k_w_per_m_k": [0.718, 0.686, 0.639], "by_temperature_w_per_m_k": {"100 K": 0.367, "150 K": 0.489, "200 K": 0.573, "250 K": 0.635, "300 K": 0.681, "400 K": 0.742, "500 K": 0.779, "600 K": 0.801}, "notes_on_the_results": {"cautions": ["In this cell, some interpolated modes away from Γ are imaginary, and are left out."]}}, "dielectric_response": {"method": "Perturbation theory in r²SCAN+rVV10 by our DFT code, on a shifted 2×2×2 mesh, with the ions' part from the harmonic modes at Γ. One soft mode can dominate that part in a cell.", "known_error": "These weren't themselves checked against measurements. In 356 oxide cells both constants were a median 2% above those of a method in VASP, whose static constant erred by about 25% against measured oxides. That one was 1.6 to 1.8 times too high for five of nine films with much La or Zr, and only 0.4 to 0.6 of the four highest measured constants, those of Nb₂O₅, SrTa₂O₆, LaLuO₃ and a bismuth borate.", "electronic_dielectric_constant": 4.24, "static_dielectric_constant": 21.1, "mean_born_charges_e": {"Al": 3.54, "O": -2.52, "Ta": 6.31}}, "run_times": ["r²SCAN+rVV10 relaxation, perturbation theory with a field and Allen–Feldman sums in our DFT code (97 atoms): 605 s on 16 vCPUs (AMD EPYC)."]}